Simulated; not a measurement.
{"material": "amorphous Ti₀.₉Al₀.₁O₁.₉₅ on 4H-SiC", "family": "amorphous insulators on GaN and silicon carbide", "design": {"channel": "4H-SiC", "host": "Ti", "guest": "Al", "share": 0.1, "nitrogen": 0}, "what": "one periodic stack of amorphous Ti₀.₉Al₀.₁O₁.₉₅ and 4H-SiC(0001), with two interfaces", "formula": "Al4Ti31C120H24O80Si120", "method": "Quenched from the melt with the learned potential PET-MAD, and partly relaxed in r²SCAN with the channel's inner planes held. The barriers use this stack's line-up, HSE06 edges for the channel, and dielectric-dependent PBE0 edges for the vibrating glass. The channel is two mirrored halves, whose backs are capped with hydrogen and face each other across a gap.", "check_against_measurements": {"summary": "Barriers for holes were compared with 18 photoemission values from three groups, mostly of simple oxides on GaN. A change of insulator within one group's values was 0.63 eV off, against 1.03 eV for predicting no change, but among the metal oxides alone it was hardly better than predicting no change. Barriers for electrons failed the same check (1.6 eV off, no better than no change), and oxynitrides, the interface's own dipole and the other properties are unchecked.", "properties": {"barrier for holes": {"bar": "missed, with an error in a change of 0.63 eV, where 0.5 was allowed and predicting no change gives 1.03", "least_change_taken_as_resolved": "0.65 eV"}}, "failed": {"barrier for electrons": "an error in a change of 1.63 eV, against a bar of 0.50 and 1.60 for predicting no change"}}, "known_limit": "Against 12 measured cases on GaN and SiC, ten of this method's conduction edges were within about 0.8 eV, as often high as low. MgO's was about 3 eV too low, and that of an oxide of Al and Ti 1.5 eV too high. So a change in the barrier for electrons between insulators was no better than predicting none.", "caveats": ["By our own rule, a cell is partly crystallised if its cations' strongest Bragg peak is over half a perfect crystal's. Glassy ones have 0.15 to 0.4 of it, and some lie between.", "The hybrid's gaps of these glasses can miss those of real films by about 2 eV either way. Silica's is 9.9 eV against a measured 8.9 (Afanas'ev and Stesmans, 2000), and MgO's barriers on GaN are 2.3 eV for holes and 0.1 for electrons, against a measured 1.2 and 2.8 (Supardan and colleagues, 2019)."], "why_null": "On GaN, this method put the conduction edge about 3 eV too low for MgO, and 1.5 eV too high for an oxide of Al and Ti, so it gives no barrier for electrons for insulators like those.", "quench_ps": 13.8, "partly_crystallised": false, "strongest_bragg_peak_of_the_cations": 0.19, "barriers_ev": {"electrons": null, "holes": 2.042}, "r2scan_gap_at_one_k_point_ev": 1.449, "largest_force_left_ev_angstrom": 0.498, "structure_from_learned_potential": {"lattice_angstrom": [[9.228, 5.328, 0.0], [-9.228, 5.328, 0.0], [0.0, 0.0, 44.994]], "sites_fractional": [["Si", 0.0005, 0.5065, 0.6086], ["Si", 0.1697, 0.8386, 0.6084], ["Si", 0.0048, 0.0055, 0.6088], ["Si", 0.1641, 0.3397, 0.6088], ["Si", 0.3359, 0.679, 0.6102], ["Si", 0.3351, 0.1755, 0.6112], ["Si", 0.5046, 0.5067, 0.6086], ["Si", 0.6709, 0.8364, 0.6093], ["Si", 0.5024, 0.0082, 0.6086], ["Si", 0.668, 0.3372, 0.6089], ["Si", 0.8364, 0.6716, 0.6091], ["Si", 0.8346, 0.1752, 0.609], ["C", 0.1683, 0.6715, 0.5947], ["C", 0.3351, 0.0081, 0.5954], ["C", 0.1697, 0.1738, 0.5955], ["C", 0.3357, 0.5079, 0.5969], ["C", 0.5048, 0.8405, 0.5956], ["C", 0.5007, 0.3377, 0.5956], ["C", 0.67, 0.671, 0.5944], ["C", 0.8364, 0.006, 0.5963], ["C", 0.6679, 0.1715, 0.5946], ["C", 0.8335, 0.5042, 0.5948], ["C", 0.0022, 0.8375, 0.5951], ["C", 0.9995, 0.3393, 0.5943], ["Si", 0.167, 0.6673, 0.5531], ["Si", 0.3336, 0.0019, 0.5534], ["Si", 0.1675, 0.1678, 0.5534], ["Si", 0.3337, 0.5017, 0.5538], ["Si", 0.5008, 0.8344, 0.5534], ["Si", 0.4997, 0.3336, 0.5534], ["Si", 0.6672, 0.6671, 0.5529], ["Si", 0.8337, 0.001, 0.5536], ["Si", 0.6668, 0.1674, 0.553], ["Si", 0.8332, 0.5006, 0.5531], ["Si", 0.0002, 0.8337, 0.5531], ["Si", 0.9996, 0.3342, 0.5529], ["C", 0.1667, 0.5, 0.5392], ["C", 0.3333, 0.8333, 0.5392], ["C", 0.1667, 1.0, 0.5392], ["C", 0.3333, 0.3333, 0.5392], ["C", 0.5, 0.6667, 0.5392], ["C", 0.5, 0.1667, 0.5392], ["C", 0.6667, 0.5, 0.5392], ["C", 0.8333, 0.8333, 0.5392], ["C", 0.6667, 1.0, 0.5392], ["C", 0.8333, 0.3333, 0.5392], ["C", 0.0, 0.6667, 0.5392], ["C", 0.0, 0.1667, 0.5392], ["Si", 0.1667, 0.5, 0.4971], ["Si", 0.3333, 0.8333, 0.4971], ["Si", 0.1667, 1.0, 0.4971], ["Si", 0.3333, 0.3333, 0.4971], ["Si", 0.5, 0.6667, 0.4971], ["Si", 0.5, 0.1667, 0.4971], ["Si", 0.6667, 0.5, 0.4971], ["Si", 0.8333, 0.8333, 0.4971], ["Si", 0.6667, 1.0, 0.4971], ["Si", 0.8333, 0.3333, 0.4971], ["Si", 0.0, 0.6667, 0.4971], ["Si", 0.0, 0.1667, 0.4971], ["C", 0.1667, 0.6667, 0.4831], ["C", 0.3333, 0.0, 0.4831], ["C", 0.1667, 0.1667, 0.4831], ["C", 0.3333, 0.5, 0.4831], ["C", 0.5, 0.8333, 0.4831], ["C", 0.5, 0.3333, 0.4831], ["C", 0.6667, 0.6667, 0.4831], ["C", 0.8333, 0.0, 0.4831], ["C", 0.6667, 0.1667, 0.4831], ["C", 0.8333, 0.5, 0.4831], ["C", 0.0, 0.8333, 0.4831], ["C", 0.0, 0.3333, 0.4831], ["Si", 0.1667, 0.6667, 0.4412], ["Si", 0.3333, 0.0, 0.4412], ["Si", 0.1667, 0.1667, 0.4412], ["Si", 0.3333, 0.5, 0.4412], ["Si", 0.5, 0.8333, 0.4412], ["Si", 0.5, 0.3333, 0.4412], ["Si", 0.6667, 0.6667, 0.4412], ["Si", 0.8333, 0.0, 0.4412], ["Si", 0.6667, 0.1667, 0.4412], ["Si", 0.8333, 0.5, 0.4412], ["Si", 0.0, 0.8333, 0.4412], ["Si", 0.0, 0.3333, 0.4412], ["C", 1.0, 0.5, 0.4273], ["C", 0.1667, 0.8333, 0.4273], ["C", 0.0, 0.0, 0.4273], ["C", 0.1667, 0.3333, 0.4273], ["C", 0.3333, 0.6667, 0.4273], ["C", 0.3333, 0.1667, 0.4273], ["C", 0.5, 0.5, 0.4273], ["C", 0.6667, 0.8333, 0.4273], ["C", 0.5, 1.0, 0.4273], ["C", 0.6667, 0.3333, 0.4273], ["C", 0.8333, 0.6667, 0.4273], ["C", 0.8333, 0.1667, 0.4273], ["Si", 1.0, 0.5, 0.3852], ["Si", 0.1667, 0.8333, 0.3852], ["Si", 0.0, 0.0, 0.3852], ["Si", 0.1667, 0.3333, 0.3852], ["Si", 0.3333, 0.6667, 0.3852], ["Si", 0.3333, 0.1667, 0.3852], ["Si", 0.5, 0.5, 0.3852], ["Si", 0.6667, 0.8333, 0.3852], ["Si", 0.5, 1.0, 0.3852], ["Si", 0.6667, 0.3333, 0.3852], ["Si", 0.8333, 0.6667, 0.3852], ["Si", 0.8333, 0.1667, 0.3852], ["C", 0.1667, 0.6667, 0.3712], ["C", 0.3333, 0.0, 0.3712], ["C", 0.1667, 0.1667, 0.3712], ["C", 0.3333, 0.5, 0.3712], ["C", 0.5, 0.8333, 0.3712], ["C", 0.5, 0.3333, 0.3712], ["C", 0.6667, 0.6667, 0.3712], ["C", 0.8333, 0.0, 0.3712], ["C", 0.6667, 0.1667, 0.3712], ["C", 0.8333, 0.5, 0.3712], ["C", 0.0, 0.8333, 0.3712], ["C", 0.0, 0.3333, 0.3712], ["H", 0.1667, 0.6667, 0.3474], ["H", 0.3333, 0.0, 0.3474], ["H", 0.1667, 0.1667, 0.3474], ["H", 0.3333, 0.5, 0.3474], ["H", 0.5, 0.8333, 0.3474], ["H", 0.5, 0.3333, 0.3474], ["H", 0.6667, 0.6667, 0.3474], ["H", 0.8333, 0.0, 0.3474], ["H", 0.6667, 0.1667, 0.3474], ["H", 0.8333, 0.5, 0.3474], ["H", 0.0, 0.8333, 0.3474], ["H", 0.0, 0.3333, 0.3474], ["Si", 0.0004, 0.5078, 0.9978], ["Si", 0.1667, 0.8371, 0.0011], ["Si", 0.9979, 0.0022, 0.0008], ["Si", 0.1634, 0.3333, 0.0005], ["Si", 0.3283, 0.6659, 0.9993], ["Si", 0.3291, 0.1659, 0.0002], ["Si", 0.4957, 0.5025, 0.999], ["Si", 0.6664, 0.8348, 0.999], ["Si", 0.4986, 0.0048, 1.0], ["Si", 0.6658, 0.3351, 0.9995], ["Si", 0.8299, 0.6677, 0.9999], ["Si", 0.8271, 0.1678, 0.9986], ["C", 0.1644, 0.669, 0.0145], ["C", 0.3322, 0.0024, 0.0148], ["C", 0.1643, 0.1672, 0.0146], ["C", 0.3302, 0.5006, 0.0139], ["C", 0.4986, 0.835, 0.0124], ["C", 0.4976, 0.3349, 0.0127], ["C", 0.6635, 0.6669, 0.0139], ["C", 0.8316, 0.0032, 0.0137], ["C", 0.6644, 0.1692, 0.0144], ["C", 0.8323, 0.5023, 0.0132], ["C", 0.9975, 0.8346, 0.014], ["C", 0.9963, 0.3368, 0.0122], ["Si", 0.1661, 0.6666, 0.0559], ["Si", 0.3334, 0.0004, 0.0562], ["Si", 0.1663, 0.1666, 0.0562], ["Si", 0.333, 0.5003, 0.0557], ["Si", 0.4999, 0.8336, 0.0552], ["Si", 0.4997, 0.3337, 0.0554], ["Si", 0.6659, 0.6665, 0.0557], ["Si", 0.8329, 0.0008, 0.0557], ["Si", 0.6664, 0.1671, 0.0559], ["Si", 0.8335, 0.5004, 0.0555], ["Si", 0.9994, 0.8333, 0.056], ["Si", 0.9991, 0.3342, 0.0551], ["C", 0.1667, 0.5, 0.0698], ["C", 0.3333, 0.8333, 0.0698], ["C", 0.1667, 1.0, 0.0698], ["C", 0.3333, 0.3333, 0.0698], ["C", 0.5, 0.6667, 0.0698], ["C", 0.5, 0.1667, 0.0698], ["C", 0.6667, 0.5, 0.0698], ["C", 0.8333, 0.8333, 0.0698], ["C", 0.6667, 1.0, 0.0698], ["C", 0.8333, 0.3333, 0.0698], ["C", 0.0, 0.6667, 0.0698], ["C", 0.0, 0.1667, 0.0698], ["Si", 0.1667, 0.5, 0.1119], ["Si", 0.3333, 0.8333, 0.1119], ["Si", 0.1667, 1.0, 0.1119], ["Si", 0.3333, 0.3333, 0.1119], ["Si", 0.5, 0.6667, 0.1119], ["Si", 0.5, 0.1667, 0.1119], ["Si", 0.6667, 0.5, 0.1119], ["Si", 0.8333, 0.8333, 0.1119], ["Si", 0.6667, 1.0, 0.1119], ["Si", 0.8333, 0.3333, 0.1119], ["Si", 0.0, 0.6667, 0.1119], ["Si", 0.0, 0.1667, 0.1119], ["C", 0.1667, 0.6667, 0.1259], ["C", 0.3333, 0.0, 0.1259], ["C", 0.1667, 0.1667, 0.1259], ["C", 0.3333, 0.5, 0.1259], ["C", 0.5, 0.8333, 0.1259], ["C", 0.5, 0.3333, 0.1259], ["C", 0.6667, 0.6667, 0.1259], ["C", 0.8333, 0.0, 0.1259], ["C", 0.6667, 0.1667, 0.1259], ["C", 0.8333, 0.5, 0.1259], ["C", 0.0, 0.8333, 0.1259], ["C", 0.0, 0.3333, 0.1259], ["Si", 0.1667, 0.6667, 0.1679], ["Si", 0.3333, 0.0, 0.1679], ["Si", 0.1667, 0.1667, 0.1679], ["Si", 0.3333, 0.5, 0.1679], ["Si", 0.5, 0.8333, 0.1679], ["Si", 0.5, 0.3333, 0.1679], ["Si", 0.6667, 0.6667, 0.1679], ["Si", 0.8333, 0.0, 0.1679], ["Si", 0.6667, 0.1667, 0.1679], ["Si", 0.8333, 0.5, 0.1679], ["Si", 0.0, 0.8333, 0.1679], ["Si", 0.0, 0.3333, 0.1679], ["C", 1.0, 0.5, 0.1818], ["C", 0.1667, 0.8333, 0.1818], ["C", 0.0, 0.0, 0.1818], ["C", 0.1667, 0.3333, 0.1818], ["C", 0.3333, 0.6667, 0.1818], ["C", 0.3333, 0.1667, 0.1818], ["C", 0.5, 0.5, 0.1818], ["C", 0.6667, 0.8333, 0.1818], ["C", 0.5, 1.0, 0.1818], ["C", 0.6667, 0.3333, 0.1818], ["C", 0.8333, 0.6667, 0.1818], ["C", 0.8333, 0.1667, 0.1818], ["Si", 1.0, 0.5, 0.2238], ["Si", 0.1667, 0.8333, 0.2238], ["Si", 0.0, 0.0, 0.2238], ["Si", 0.1667, 0.3333, 0.2238], ["Si", 0.3333, 0.6667, 0.2238], ["Si", 0.3333, 0.1667, 0.2238], ["Si", 0.5, 0.5, 0.2238], ["Si", 0.6667, 0.8333, 0.2238], ["Si", 0.5, 1.0, 0.2238], ["Si", 0.6667, 0.3333, 0.2238], ["Si", 0.8333, 0.6667, 0.2238], ["Si", 0.8333, 0.1667, 0.2238], ["C", 0.1667, 0.6667, 0.2379], ["C", 0.3333, 0.0, 0.2379], ["C", 0.1667, 0.1667, 0.2379], ["C", 0.3333, 0.5, 0.2379], ["C", 0.5, 0.8333, 0.2379], ["C", 0.5, 0.3333, 0.2379], ["C", 0.6667, 0.6667, 0.2379], ["C", 0.8333, 0.0, 0.2379], ["C", 0.6667, 0.1667, 0.2379], ["C", 0.8333, 0.5, 0.2379], ["C", 0.0, 0.8333, 0.2379], ["C", 0.0, 0.3333, 0.2379], ["H", 0.1667, 0.6667, 0.2616], ["H", 0.3333, 0.0, 0.2616], ["H", 0.1667, 0.1667, 0.2616], ["H", 0.3333, 0.5, 0.2616], ["H", 0.5, 0.8333, 0.2616], ["H", 0.5, 0.3333, 0.2616], ["H", 0.6667, 0.6667, 0.2616], ["H", 0.8333, 0.0, 0.2616], ["H", 0.6667, 0.1667, 0.2616], ["H", 0.8333, 0.5, 0.2616], ["H", 0.0, 0.8333, 0.2616], ["H", 0.0, 0.3333, 0.2616], ["O", 0.307, 0.3197, 0.9139], ["O", 0.0603, 0.1944, 0.7539], ["O", 0.5701, 0.7012, 0.7016], ["Ti", 0.7102, 0.0107, 0.7748], ["Al", 0.4718, 0.8344, 0.9025], ["Ti", 0.3309, 0.011, 0.9353], ["O", 0.0355, 0.6677, 0.7023], ["O", 0.6503, 0.0553, 0.8152], ["Ti", 0.7901, 0.7234, 0.7766], ["O", 0.9949, 0.5146, 0.6448], ["O", 0.6947, 0.3381, 0.8438], ["O", 0.2265, 0.4563, 0.8021], ["Ti", 0.5366, 0.8503, 0.7203], ["Ti", 0.8311, 0.0247, 0.8881], ["O", 0.8457, 0.1805, 0.8678], ["O", 0.3058, 0.6554, 0.9638], ["O", 0.5042, 0.4732, 0.8353], ["Ti", 0.1387, 0.8451, 0.7887], ["O", 0.7065, 0.5279, 0.6881], ["O", 0.3086, 0.1483, 0.9638], ["O", 0.9296, 0.3687, 0.8127], ["O", 0.9539, 0.6518, 0.9125], ["O", 0.4337, 0.4054, 0.7004], ["O", 0.4888, 0.1174, 0.9145], ["Ti", 0.656, 0.6641, 0.6697], ["O", 0.9942, 0.9435, 0.7051], ["O", 0.0101, 0.5392, 0.9613], ["Al", 0.8366, 0.8377, 0.9474], ["Ti", 0.461, 0.5257, 0.7339], ["Ti", 0.7838, 0.2352, 0.8352], ["O", 0.6624, 0.3294, 0.6452], ["O", 0.0248, 0.0086, 0.6448], ["O", 0.2395, 0.971, 0.6944], ["O", 0.143, 0.3427, 0.6443], ["O", 0.1565, 0.3106, 0.9646], ["O", 0.8009, 0.1624, 0.9626], ["Ti", 0.4696, 0.5079, 0.9225], ["Ti", 0.696, 0.1823, 0.6775], ["Ti", 0.5205, 0.3426, 0.6757], ["O", 0.5374, 0.9314, 0.757], ["O", 0.4685, 0.6655, 0.9066], ["O", 0.9935, 0.9951, 0.9637], ["Ti", 0.8969, 0.9628, 0.8242], ["O", 0.0817, 0.4869, 0.7573], ["Al", 0.1797, 0.6915, 0.9463], ["O", 0.3091, 0.8221, 0.9191], ["O", 0.0195, 0.1455, 0.9098], ["O", 0.817, 0.2022, 0.7634], ["O", 0.8288, 0.676, 0.963], ["O", 0.7779, 0.3326, 0.9144], ["O", 0.191, 0.0104, 0.7565], ["O", 0.2065, 0.3178, 0.8595], ["Ti", 0.1787, 0.1566, 0.8795], ["O", 0.8501, 0.3707, 0.6889], ["O", 0.5592, 0.219, 0.6948], ["O", 0.9409, 0.7641, 0.7521], ["Ti", 0.3035, 0.9529, 0.853], ["O", 0.5229, 0.5121, 0.6455], ["O", 0.7375, 0.8565, 0.7949], ["O", 0.7594, 0.5748, 0.8007], ["O", 0.3155, 0.1254, 0.8625], ["O", 0.8675, 0.1622, 0.6984], ["Ti", 0.1759, 0.6127, 0.726], ["O", 0.7255, 0.9031, 0.8531], ["Ti", 0.6679, 0.1632, 0.9349], ["O", 0.1851, 0.8456, 0.6446], ["Ti", 0.3114, 0.3766, 0.8266], ["Ti", 0.79, 0.4931, 0.9316], ["O", 0.1402, 0.4745, 0.6982], ["O", 0.8316, 0.1913, 0.6452], ["O", 0.1497, 0.6892, 0.8022], ["O", 0.6413, 0.5071, 0.9149], ["Ti", 0.9518, 0.7774, 0.8855], ["Ti", 0.6898, 0.5054, 0.837], ["O", 0.4977, 0.0275, 0.9639], ["O", 0.6768, 0.34, 0.963], ["O", 0.8371, 0.6711, 0.6457], ["O", 0.3713, 0.3586, 0.7556], ["Ti", 0.0998, 0.8524, 0.7247], ["O", 0.8151, 0.6626, 0.8597], ["O", 0.1283, 0.8305, 0.8659], ["O", 0.2482, 0.2074, 0.8067], ["O", 0.9996, 0.0075, 0.8619], ["O", 0.4381, 0.7478, 0.8114], ["O", 0.1798, 0.8414, 0.9645], ["O", 0.1166, 0.2058, 0.6929], ["O", 0.8512, 0.8547, 0.9088], ["Ti", 0.3399, 0.8659, 0.6677], ["O", 0.1875, 0.0334, 0.9149], ["O", 0.3369, 0.1917, 0.6485], ["O", 0.767, 0.9454, 0.7384], ["O", 0.4845, 0.5068, 0.9628], ["O", 0.3413, 0.7174, 0.6457], ["Ti", 0.2234, 0.1887, 0.7674], ["O", 0.6774, 0.8138, 0.6453], ["Ti", 0.1559, 0.1783, 0.9389], ["Ti", 0.2837, 0.6419, 0.789], ["Ti", 0.889, 0.5485, 0.6755], ["O", 0.6859, 0.8344, 0.9633], ["O", 0.3431, 0.7762, 0.7034], ["Ti", 0.0242, 0.3206, 0.676], ["O", 0.6276, 0.6184, 0.7533], ["O", 0.2896, 0.9616, 0.8131], ["O", 0.4992, 0.0159, 0.6454], ["O", 0.9364, 0.1266, 0.8073], ["O", 0.3604, 0.6305, 0.7465], ["O", 0.6599, 0.9906, 0.9101], ["O", 0.597, 0.9925, 0.6946], ["Al", 0.564, 0.8857, 0.8355], ["Ti", 0.9423, 0.0771, 0.7216], ["O", 0.9836, 0.8673, 0.8052], ["Ti", 0.9926, 0.3166, 0.7802], ["Ti", 0.1479, 0.0682, 0.676], ["O", 0.4492, 0.8909, 0.8644], ["O", 0.1946, 0.781, 0.7496]]}, "structure_after_r2scan": {"lattice_angstrom": [[9.228, 5.328, 0.0], [-9.228, 5.328, 0.0], [0.0, 0.0, 44.994]], "sites_fractional": [["Si", 0.9984, 0.5013, 0.6094], ["Si", 0.1704, 0.8373, 0.609], ["Si", 0.0039, 0.9997, 0.6088], ["Si", 0.1647, 0.3323, 0.6088], ["Si", 0.3346, 0.674, 0.6095], ["Si", 0.3355, 0.1693, 0.6101], ["Si", 0.5041, 0.5016, 0.6082], ["Si", 0.6693, 0.8305, 0.6093], ["Si", 0.5028, 0.0034, 0.6079], ["Si", 0.6689, 0.3324, 0.6088], ["Si", 0.8359, 0.6677, 0.6091], ["Si", 0.8355, 0.1677, 0.6104], ["C", 0.1662, 0.6679, 0.5955], ["C", 0.3359, 0.0034, 0.5949], ["C", 0.1693, 0.168, 0.5951], ["C", 0.3348, 0.5031, 0.597], ["C", 0.5042, 0.8359, 0.5953], ["C", 0.5015, 0.3335, 0.5954], ["C", 0.6692, 0.6665, 0.5942], ["C", 0.8358, 0.0005, 0.5964], ["C", 0.6701, 0.1676, 0.595], ["C", 0.833, 0.5003, 0.595], ["C", 0.0023, 0.8334, 0.5951], ["C", 0.9998, 0.3348, 0.5954], ["Si", 0.1662, 0.6667, 0.5534], ["Si", 0.3335, 0.0008, 0.5531], ["Si", 0.1673, 0.1666, 0.5532], ["Si", 0.3334, 0.5008, 0.5537], ["Si", 0.5009, 0.8337, 0.5532], ["Si", 0.5, 0.333, 0.5532], ["Si", 0.6672, 0.6665, 0.5528], ["Si", 0.8336, 0.0002, 0.5536], ["Si", 0.6676, 0.1668, 0.5531], ["Si", 0.833, 0.5, 0.5532], ["Si", 0.0003, 0.833, 0.5531], ["Si", 0.9994, 0.3334, 0.5534], ["C", 0.1667, 0.5, 0.5392], ["C", 0.3333, 0.8333, 0.5392], ["C", 0.1667, 1.0, 0.5392], ["C", 0.3333, 0.3333, 0.5392], ["C", 0.5, 0.6667, 0.5392], ["C", 0.5, 0.1667, 0.5392], ["C", 0.6667, 0.5, 0.5392], ["C", 0.8333, 0.8333, 0.5392], ["C", 0.6667, 1.0, 0.5392], ["C", 0.8333, 0.3333, 0.5392], ["C", 0.0, 0.6667, 0.5392], ["C", 0.0, 0.1667, 0.5392], ["Si", 0.1667, 0.5, 0.4971], ["Si", 0.3333, 0.8333, 0.4971], ["Si", 0.1667, 1.0, 0.4971], ["Si", 0.3333, 0.3333, 0.4971], ["Si", 0.5, 0.6667, 0.4971], ["Si", 0.5, 0.1667, 0.4971], ["Si", 0.6667, 0.5, 0.4971], ["Si", 0.8333, 0.8333, 0.4971], ["Si", 0.6667, 1.0, 0.4971], ["Si", 0.8333, 0.3333, 0.4971], ["Si", 0.0, 0.6667, 0.4971], ["Si", 0.0, 0.1667, 0.4971], ["C", 0.1667, 0.6667, 0.4831], ["C", 0.3333, 0.0, 0.4831], ["C", 0.1667, 0.1667, 0.4831], ["C", 0.3333, 0.5, 0.4831], ["C", 0.5, 0.8333, 0.4831], ["C", 0.5, 0.3333, 0.4831], ["C", 0.6667, 0.6667, 0.4831], ["C", 0.8333, 0.0, 0.4831], ["C", 0.6667, 0.1667, 0.4831], ["C", 0.8333, 0.5, 0.4831], ["C", 0.0, 0.8333, 0.4831], ["C", 0.0, 0.3333, 0.4831], ["Si", 0.1667, 0.6667, 0.4412], ["Si", 0.3333, 0.0, 0.4412], ["Si", 0.1667, 0.1667, 0.4412], ["Si", 0.3333, 0.5, 0.4412], ["Si", 0.5, 0.8333, 0.4412], ["Si", 0.5, 0.3333, 0.4412], ["Si", 0.6667, 0.6667, 0.4412], ["Si", 0.8333, 0.0, 0.4412], ["Si", 0.6667, 0.1667, 0.4412], ["Si", 0.8333, 0.5, 0.4412], ["Si", 0.0, 0.8333, 0.4412], ["Si", 0.0, 0.3333, 0.4412], ["C", 1.0, 0.5, 0.4273], ["C", 0.1667, 0.8333, 0.4273], ["C", 0.0, 0.0, 0.4273], ["C", 0.1667, 0.3333, 0.4273], ["C", 0.3333, 0.6667, 0.4273], ["C", 0.3333, 0.1667, 0.4273], ["C", 0.5, 0.5, 0.4273], ["C", 0.6667, 0.8333, 0.4273], ["C", 0.5, 1.0, 0.4273], ["C", 0.6667, 0.3333, 0.4273], ["C", 0.8333, 0.6667, 0.4273], ["C", 0.8333, 0.1667, 0.4273], ["Si", 1.0, 0.5, 0.3852], ["Si", 0.1667, 0.8333, 0.3852], ["Si", 0.0, 0.0, 0.3852], ["Si", 0.1667, 0.3333, 0.3852], ["Si", 0.3333, 0.6667, 0.3852], ["Si", 0.3333, 0.1667, 0.3852], ["Si", 0.5, 0.5, 0.3852], ["Si", 0.6667, 0.8333, 0.3852], ["Si", 0.5, 1.0, 0.3852], ["Si", 0.6667, 0.3333, 0.3852], ["Si", 0.8333, 0.6667, 0.3852], ["Si", 0.8333, 0.1667, 0.3852], ["C", 0.1667, 0.6667, 0.3712], ["C", 0.3333, 0.0, 0.3712], ["C", 0.1667, 0.1667, 0.3712], ["C", 0.3333, 0.5, 0.3712], ["C", 0.5, 0.8333, 0.3712], ["C", 0.5, 0.3333, 0.3712], ["C", 0.6667, 0.6667, 0.3712], ["C", 0.8333, 0.0, 0.3712], ["C", 0.6667, 0.1667, 0.3712], ["C", 0.8333, 0.5, 0.3712], ["C", 0.0, 0.8333, 0.3712], ["C", 0.0, 0.3333, 0.3712], ["H", 0.1667, 0.6667, 0.3474], ["H", 0.3333, 0.0, 0.3474], ["H", 0.1667, 0.1667, 0.3474], ["H", 0.3333, 0.5, 0.3474], ["H", 0.5, 0.8333, 0.3474], ["H", 0.5, 0.3333, 0.3474], ["H", 0.6667, 0.6667, 0.3474], ["H", 0.8333, 0.0, 0.3474], ["H", 0.6667, 0.1667, 0.3474], ["H", 0.8333, 0.5, 0.3474], ["H", 0.0, 0.8333, 0.3474], ["H", 0.0, 0.3333, 0.3474], ["Si", 0.9981, 0.5035, 0.999], ["Si", 0.1666, 0.8337, 0.0009], ["Si", 0.998, 0.9992, 0.0007], ["Si", 0.163, 0.3296, 0.9999], ["Si", 0.3236, 0.6618, 0.9981], ["Si", 0.3287, 0.1623, 0.0001], ["Si", 0.4956, 0.4995, 0.9994], ["Si", 0.6662, 0.8314, 0.9989], ["Si", 0.4982, 0.0014, 0.0006], ["Si", 0.6657, 0.3319, 0.0005], ["Si", 0.8302, 0.6647, 0.0007], ["Si", 0.8273, 0.1637, 0.9993], ["C", 0.1631, 0.6662, 0.0145], ["C", 0.3317, 0.9994, 0.0147], ["C", 0.1644, 0.1647, 0.0144], ["C", 0.3293, 0.4984, 0.0132], ["C", 0.4967, 0.8307, 0.0117], ["C", 0.4972, 0.3318, 0.0126], ["C", 0.6631, 0.6641, 0.014], ["C", 0.8314, 0.9999, 0.0138], ["C", 0.6645, 0.1663, 0.0147], ["C", 0.8309, 0.4991, 0.0139], ["C", 0.9981, 0.8323, 0.014], ["C", 0.9967, 0.3335, 0.0122], ["Si", 0.166, 0.6663, 0.0559], ["Si", 0.333, 0.9999, 0.0562], ["Si", 0.1662, 0.1661, 0.0561], ["Si", 0.3325, 0.4999, 0.0554], ["Si", 0.4993, 0.8324, 0.0549], ["Si", 0.4994, 0.333, 0.0554], ["Si", 0.6658, 0.666, 0.0557], ["Si", 0.8329, 0.0001, 0.0557], ["Si", 0.6664, 0.1665, 0.0561], ["Si", 0.8331, 0.4999, 0.0559], ["Si", 0.9997, 0.833, 0.056], ["Si", 0.9993, 0.3336, 0.0552], ["C", 0.1667, 0.5, 0.0698], ["C", 0.3333, 0.8333, 0.0698], ["C", 0.1667, 1.0, 0.0698], ["C", 0.3333, 0.3333, 0.0698], ["C", 0.5, 0.6667, 0.0698], ["C", 0.5, 0.1667, 0.0698], ["C", 0.6667, 0.5, 0.0698], ["C", 0.8333, 0.8333, 0.0698], ["C", 0.6667, 1.0, 0.0698], ["C", 0.8333, 0.3333, 0.0698], ["C", 0.0, 0.6667, 0.0698], ["C", 0.0, 0.1667, 0.0698], ["Si", 0.1667, 0.5, 0.1119], ["Si", 0.3333, 0.8333, 0.1119], ["Si", 0.1667, 1.0, 0.1119], ["Si", 0.3333, 0.3333, 0.1119], ["Si", 0.5, 0.6667, 0.1119], ["Si", 0.5, 0.1667, 0.1119], ["Si", 0.6667, 0.5, 0.1119], ["Si", 0.8333, 0.8333, 0.1119], ["Si", 0.6667, 1.0, 0.1119], ["Si", 0.8333, 0.3333, 0.1119], ["Si", 0.0, 0.6667, 0.1119], ["Si", 0.0, 0.1667, 0.1119], ["C", 0.1667, 0.6667, 0.1259], ["C", 0.3333, 0.0, 0.1259], ["C", 0.1667, 0.1667, 0.1259], ["C", 0.3333, 0.5, 0.1259], ["C", 0.5, 0.8333, 0.1259], ["C", 0.5, 0.3333, 0.1259], ["C", 0.6667, 0.6667, 0.1259], ["C", 0.8333, 0.0, 0.1259], ["C", 0.6667, 0.1667, 0.1259], ["C", 0.8333, 0.5, 0.1259], ["C", 0.0, 0.8333, 0.1259], ["C", 0.0, 0.3333, 0.1259], ["Si", 0.1667, 0.6667, 0.1679], ["Si", 0.3333, 0.0, 0.1679], ["Si", 0.1667, 0.1667, 0.1679], ["Si", 0.3333, 0.5, 0.1679], ["Si", 0.5, 0.8333, 0.1679], ["Si", 0.5, 0.3333, 0.1679], ["Si", 0.6667, 0.6667, 0.1679], ["Si", 0.8333, 0.0, 0.1679], ["Si", 0.6667, 0.1667, 0.1679], ["Si", 0.8333, 0.5, 0.1679], ["Si", 0.0, 0.8333, 0.1679], ["Si", 0.0, 0.3333, 0.1679], ["C", 1.0, 0.5, 0.1818], ["C", 0.1667, 0.8333, 0.1818], ["C", 0.0, 0.0, 0.1818], ["C", 0.1667, 0.3333, 0.1818], ["C", 0.3333, 0.6667, 0.1818], ["C", 0.3333, 0.1667, 0.1818], ["C", 0.5, 0.5, 0.1818], ["C", 0.6667, 0.8333, 0.1818], ["C", 0.5, 1.0, 0.1818], ["C", 0.6667, 0.3333, 0.1818], ["C", 0.8333, 0.6667, 0.1818], ["C", 0.8333, 0.1667, 0.1818], ["Si", 1.0, 0.5, 0.2238], ["Si", 0.1667, 0.8333, 0.2238], ["Si", 0.0, 0.0, 0.2238], ["Si", 0.1667, 0.3333, 0.2238], ["Si", 0.3333, 0.6667, 0.2238], ["Si", 0.3333, 0.1667, 0.2238], ["Si", 0.5, 0.5, 0.2238], ["Si", 0.6667, 0.8333, 0.2238], ["Si", 0.5, 1.0, 0.2238], ["Si", 0.6667, 0.3333, 0.2238], ["Si", 0.8333, 0.6667, 0.2238], ["Si", 0.8333, 0.1667, 0.2238], ["C", 0.1667, 0.6667, 0.2379], ["C", 0.3333, 0.0, 0.2379], ["C", 0.1667, 0.1667, 0.2379], ["C", 0.3333, 0.5, 0.2379], ["C", 0.5, 0.8333, 0.2379], ["C", 0.5, 0.3333, 0.2379], ["C", 0.6667, 0.6667, 0.2379], ["C", 0.8333, 0.0, 0.2379], ["C", 0.6667, 0.1667, 0.2379], ["C", 0.8333, 0.5, 0.2379], ["C", 0.0, 0.8333, 0.2379], ["C", 0.0, 0.3333, 0.2379], ["H", 0.1667, 0.6667, 0.2616], ["H", 0.3333, 0.0, 0.2616], ["H", 0.1667, 0.1667, 0.2616], ["H", 0.3333, 0.5, 0.2616], ["H", 0.5, 0.8333, 0.2616], ["H", 0.5, 0.3333, 0.2616], ["H", 0.6667, 0.6667, 0.2616], ["H", 0.8333, 0.0, 0.2616], ["H", 0.6667, 0.1667, 0.2616], ["H", 0.8333, 0.5, 0.2616], ["H", 0.0, 0.8333, 0.2616], ["H", 0.0, 0.3333, 0.2616], ["O", 0.3159, 0.3063, 0.9141], ["O", 0.0941, 0.1709, 0.7539], ["O", 0.5877, 0.6918, 0.7021], ["Ti", 0.7338, 0.9693, 0.7756], ["Al", 0.4747, 0.815, 0.9027], ["Ti", 0.3422, 0.0038, 0.9356], ["O", 0.0279, 0.6128, 0.7053], ["O", 0.6583, 0.0187, 0.8142], ["Ti", 0.8001, 0.7024, 0.7763], ["O", 0.9838, 0.5039, 0.6456], ["O", 0.6913, 0.3103, 0.8423], ["O", 0.2324, 0.4216, 0.8013], ["Ti", 0.5078, 0.7967, 0.718], ["Ti", 0.8275, 0.9991, 0.8894], ["O", 0.8415, 0.1523, 0.8663], ["O", 0.2889, 0.6465, 0.9628], ["O", 0.5128, 0.4558, 0.8375], ["Ti", 0.1337, 0.7976, 0.7894], ["O", 0.6995, 0.5049, 0.6875], ["O", 0.3094, 0.1419, 0.9635], ["O", 0.9287, 0.3217, 0.8118], ["O", 0.9916, 0.6553, 0.9163], ["O", 0.4253, 0.3923, 0.6987], ["O", 0.5015, 0.1156, 0.9148], ["Ti", 0.6674, 0.6551, 0.6678], ["O", 0.0034, 0.8858, 0.7036], ["O", 0.9975, 0.5297, 0.9624], ["Al", 0.8393, 0.8305, 0.9479], ["Ti", 0.4718, 0.4946, 0.7347], ["Ti", 0.7759, 0.2013, 0.8344], ["O", 0.666, 0.3214, 0.6455], ["O", 0.0195, 0.9979, 0.6451], ["O", 0.2549, 0.9271, 0.6963], ["O", 0.1456, 0.318, 0.6446], ["O", 0.1557, 0.3029, 0.9639], ["O", 0.8026, 0.1563, 0.9632], ["Ti", 0.4793, 0.4942, 0.923], ["Ti", 0.6618, 0.1508, 0.6754], ["Ti", 0.5055, 0.3271, 0.6733], ["O", 0.5691, 0.8853, 0.7538], ["O", 0.4714, 0.6471, 0.9072], ["O", 0.9952, 0.9906, 0.9636], ["Ti", 0.9007, 0.9237, 0.8261], ["O", 0.0869, 0.4466, 0.7581], ["Al", 0.1618, 0.6836, 0.9437], ["O", 0.318, 0.8194, 0.9185], ["O", 0.0237, 0.1273, 0.9079], ["O", 0.8347, 0.1575, 0.762], ["O", 0.8322, 0.6708, 0.9637], ["O", 0.7948, 0.3349, 0.9159], ["O", 0.1979, 0.9702, 0.7558], ["O", 0.213, 0.2818, 0.858], ["Ti", 0.1847, 0.1213, 0.8795], ["O", 0.8168, 0.3186, 0.6916], ["O", 0.5325, 0.1926, 0.6925], ["O", 0.9617, 0.7226, 0.7554], ["Ti", 0.3082, 0.9176, 0.8526], ["O", 0.5229, 0.5016, 0.6452], ["O", 0.729, 0.8099, 0.8006], ["O", 0.7619, 0.5523, 0.8014], ["O", 0.3228, 0.0894, 0.8625], ["O", 0.8785, 0.0895, 0.7008], ["Ti", 0.1608, 0.5514, 0.7242], ["O", 0.7308, 0.8733, 0.8549], ["Ti", 0.675, 0.1721, 0.9373], ["O", 0.188, 0.8586, 0.6456], ["Ti", 0.3227, 0.3482, 0.8263], ["Ti", 0.8096, 0.4936, 0.9344], ["O", 0.1086, 0.3999, 0.6993], ["O", 0.8323, 0.1691, 0.6472], ["O", 0.1394, 0.6414, 0.8036], ["O", 0.6588, 0.5046, 0.9171], ["Ti", 0.9641, 0.7612, 0.8864], ["Ti", 0.6965, 0.4829, 0.8378], ["O", 0.5, 0.0257, 0.9644], ["O", 0.6812, 0.3339, 0.9635], ["O", 0.8327, 0.6663, 0.6458], ["O", 0.403, 0.3269, 0.755], ["Ti", 0.1105, 0.8024, 0.727], ["O", 0.8265, 0.6328, 0.8621], ["O", 0.1331, 0.797, 0.866], ["O", 0.2734, 0.1815, 0.806], ["O", 0.0105, 0.968, 0.8624], ["O", 0.4325, 0.7154, 0.8101], ["O", 0.1821, 0.838, 0.9642], ["O", 0.1383, 0.1528, 0.6929], ["O", 0.8572, 0.8359, 0.9091], ["Ti", 0.3515, 0.8543, 0.6699], ["O", 0.1922, 0.0189, 0.9149], ["O", 0.341, 0.1782, 0.6473], ["O", 0.8325, 0.9029, 0.7498], ["O", 0.4867, 0.4994, 0.9629], ["O", 0.3375, 0.7104, 0.645], ["Ti", 0.2506, 0.1561, 0.767], ["O", 0.6701, 0.8023, 0.6453], ["Ti", 0.1606, 0.1731, 0.9386], ["Ti", 0.2779, 0.6049, 0.788], ["Ti", 0.8702, 0.4966, 0.6775], ["O", 0.6893, 0.8295, 0.9634], ["O", 0.3231, 0.7189, 0.7013], ["Ti", 0.0273, 0.2395, 0.6766], ["O", 0.6454, 0.597, 0.7522], ["O", 0.2887, 0.9199, 0.8125], ["O", 0.503, 0.0116, 0.6447], ["O", 0.9478, 0.0831, 0.806], ["O", 0.3635, 0.5889, 0.7443], ["O", 0.6639, 0.9668, 0.9097], ["O", 0.5563, 0.9527, 0.6929], ["Al", 0.5703, 0.8486, 0.8346], ["Ti", 0.972, 0.0297, 0.724], ["O", 0.9857, 0.8312, 0.806], ["Ti", 0.0031, 0.2719, 0.7811], ["Ti", 0.1448, 0.0007, 0.6738], ["O", 0.4561, 0.8609, 0.8635], ["O", 0.2097, 0.7357, 0.7512]]}, "definitions": "The barrier for holes is the channel's valence edge less the insulator's, and that for electrons is the insulator's conduction edge less the channel's. By our own rule, the glass's valence edge passes over one filled level for every 20 anions, which in oxides usually puts it 0.2 to 0.7 eV under the highest, and with nitrogen can put it further. Its conduction edge passes over up to as many empty levels that are spread over fewer than ten atoms.", "run_times": ["r²SCAN and HSE06 on the channel's crystal (8 atoms): 8 s on 16 vCPUs (Intel Xeon).", "melt, quench and vibrations of the glass with PET-MAD, 6 runs (106 atoms): 2,330 to 3,290 s each on 4 vCPUs (AMD EPYC).", "r²SCAN relaxation of the glass in the DFT code, 6 runs (106 atoms): 191 to 702 s each on 16 vCPUs (AMD EPYC, Intel Xeon).", "levels of the glass in the DFT code, once with HSE06 and twice with dielectric-dependent PBE0, 6 runs (106 atoms): 245 to 395 s each on 16 vCPUs (AMD EPYC).", "melt and quench of the insulator on the channel with PET-MAD, 10 runs (283 atoms): 729 to 1,799 s each on 16 vCPUs (AMD EPYC, Intel Xeon).", "r²SCAN relaxation of the stack in the DFT code, 10 runs (379 atoms): 219 to 431 s each on 16 vCPUs (AMD EPYC, Intel Xeon)."]}